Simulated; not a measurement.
{"formula": "V2CrMn3", "space_group": "P4/mmm", "property": "electric field gradients and quadrupole couplings", "method": {"name": "r²SCAN", "program": "dft", "known_error": "In our tests on 74 crystals, none a known magnet or with a U, 83 quadrupole couplings lay typically 10% from the measured ones, but small ones can be far off, and in four salts with nearly degenerate d orbitals Fe's Mössbauer splittings were mostly 1.6 to 3 times too large."}, "notes": ["The gradients are for atoms at rest. Vzz is the tensor's principal value of largest size. A coupling is the size of eQVzz/h, for the isotope's tabulated quadrupole moment Q (Stone, IAEA, INDC(NDS)-0833, 2021). A site's number counts its element's sites in the structure's order.", "The gradients are those of the magnetic state, whose order, uneven filling of the orbitals or slight distortion can give a site a gradient or an asymmetry that the structure's symmetry forbids. Where it makes a site's atoms differ, the largest is given. An NQR line leaves out the hyperfine field of that order, which would split it.", "The remaining notes are on the crystal's structure and ground state.", "r²SCAN can give a metal moments that are too large, or that the real one lacks, and can choose the wrong order.", "r²SCAN's large moments on V or Mn made several metals' volumes over 5% too large in our tests."], "caution": "Some of these results are doubtful; see the notes after them.", "values": {"sites": {"V": {"Vzz_1e21_V_per_m2": 0.69, "asymmetry": 0.0, "Vzz_axis": "along c", "isotope": "51V", "quadrupole_coupling_size_MHz": 0.867, "highest_NQR_line_MHz": 0.186}, "Cr": {"Vzz_1e21_V_per_m2": -1.83, "asymmetry": 0.0, "isotope": "53Cr", "quadrupole_coupling_size_MHz": 6.65, "highest_NQR_line_MHz": 3.32}, "Mn1": {"Vzz_1e21_V_per_m2": -0.39, "asymmetry": 0.0, "isotope": "55Mn", "quadrupole_coupling_size_MHz": 3.09, "highest_NQR_line_MHz": 0.927}, "Mn2": {"Vzz_1e21_V_per_m2": 0.29, "asymmetry": 0.0, "isotope": "55Mn", "quadrupole_coupling_size_MHz": 2.34, "highest_NQR_line_MHz": 0.702}}}, "structure": {"cell": {"a": 3.012, "c": 9.044}, "sites": [["V", "2g", 0, 0, 0.3331], ["Cr", "1a", 0, 0, 0], ["Mn", "1d", 0.5, 0.5, 0.5], ["Mn", "2h", 0.5, 0.5, 0.1712]], "relaxed_in": "r²SCAN", "starting_structure": "a calculated one from the Alexandria database"}, "ground_state": {"method": "r²SCAN", "program": "dft", "energy_above_hull_meV_per_atom": 0, "magnetic_order": "ferrimagnetic"}, "notes_on_the_results": {"notes": ["By Löwdin's projections, V's d orbitals hold 3.96 electrons, and dxy + dx²−y² − (dxz + dyz)/2 − dz² is 0.00, with z along the axis of Vzz. These counts move charge from anions to cations, so they compare only between sites with like neighbours, and to about 0.03 electron. A positive imbalance makes Vzz more positive, but uneven p orbitals, which aren't counted, often outweigh it.", "At Cr, Mn1 and Mn2, a coarser mesh of k-points may change the gradient by up to a quarter, or by 0.04 × 10²¹ V/m² where it is small."]}, "run_times": {"this_property": ["r²SCAN single point with electric field gradients, 2 runs (6 atoms, spin-polarised): 29 s (2,250 k-points) and 45 s (4,704 k-points) on 16 vCPUs (AMD EPYC).", "r²SCAN single point (6 atoms, 1,024 k-points, spin-polarised): 55 s on 4 vCPUs (AMD EPYC).", "Together these used 23 vCPU-minutes."]}}